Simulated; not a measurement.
{"pair": "S–I", "atomic_numbers": [16, 53], "series": ["Short-range repulsion between S and another atom", "Short-range repulsion between I and another atom"], "about": "The energy of two neutral atoms as they're pushed together, over that of the separate atoms in the same method. It sets how an ion scatters and slows in plasma etching, sputtering and implantation. Each value is that of the lowest electronic state found with the nuclei at rest. A real collision can be too fast to stay in that state, and can eject electrons, and in a solid the neighbours change the last few eV.", "method": "All-electron calculations in PySCF, spin-unrestricted, with scalar relativity (spin-free X2C), Gaussian nuclei, density fitting and no spin–orbit coupling. The basis is Dyall's uncontracted all-electron triple-zeta one, to which we added even-tempered diffuse functions, and d and f functions in its gaps. It has no counterpoise correction. Of the functionals, r²SCAN is the main one, and only ωB97M-V has a term for dispersion.", "search": "At each distance r²SCAN searched the spins and the numbers of filled σ, π, δ and φ orbitals, in the like double-zeta basis, with real orbitals and the symmetry C2v. It moved one electron at a time, tried the neighbouring distances' configurations and orbitals, and tried opposite spins on the two atoms. The other methods ranked up to twelve of its configurations within 2 eV of its lowest, in that basis. Its own lowest few and each of theirs were then run in the triple-zeta basis, where each method gives its lowest. They all start from r²SCAN's orbitals, so they can miss a state that it puts higher or lacks, as where Hartree–Fock would part the two spins further, or slide into another of the same symmetry. No solution's stability was tested, so one may be a saddle point, and too high. For each free atom, up to eight within 2 eV were run in every method. A d-block atom was also run from every high-spin filling of its s and d orbitals, and of their hybrids. Under about 100 eV, Hartree–Fock then made a like search of its own for the pair, and gives the lower of its two results. MP2 and CCSD(T) weren't run on that search's states.", "correlated_methods": "CCSD(T) is unrestricted MP2 in the triple-zeta basis, plus the difference between CCSD(T) and MP2 in the double-zeta one, without its highest empty orbitals. For the pair it's the lowest over the configurations that are lowest in r²SCAN, ωB97M-V or MP2. A run with an amplitude over 0.6 has broken down, and isn't counted, for the pair or for an atom. CCSD(T) also needs the same Hartree–Fock determinant in both bases. So under 100 eV it isn't given where a jump in the difference between their MP2 correlation energies suggests otherwise, as at about 0.2% of points. MP2 and CCSD(T) correlate the outer 23 of the 69 electrons, and are given only at distances where a gap still lies between those and the rest. In MP2 tests of four heavy pairs that freeze shallow shells, that raised the repulsion by up to 4% at 20 to 110 eV, and by up to 16% at a few eV.", "formulas": "ZBL, Kr–C and Molière aren't calculations of this pair. They're the general screened Coulomb formulas that simulators of sputtering and implantation use, with the last two on Firsov's screening length, as in SDTrimSP's manual (Mutzke et al., report IPP 2019-02).", "numerical_checks": "A sample of 89 pairs was searched again, about twice as widely. Atoms with open d shells are the hardest to search, and there is one such atom in 39 of those pairs, and two in 14. Of the sample's 1845 distances, the second search was over 0.05 eV lower at 5 (at worst by 0.08 eV, for Mg–La at 2.2 Å, or 4% of its energy of 2.11 eV), and the first at 4 (at worst by 0.12 eV, for Br–Zr at 2 Å, or 7.1% of its energy of -1.67 eV). At 24 test geometries of 12 pairs, a much finer grid, exact integrals on the same density, and dropping fewer nearly dependent functions each moved r²SCAN's repulsion by at most 0.004 eV, and at most 0.7%.", "lab_check": "This sort of pair hasn't been checked against measurements, which we have only for pairs of noble gases. Pairs of noble gases missed our check against 26 curves of 14 pairs, which were fitted to the scattering of fast beams between 1954 and 1974, and mostly come from one review (Leonas, Sov. Phys. Usp. 15, 266 (1973)). At the middles of those curves, from 0.4 to 78 eV, r²SCAN's closest approach is off by a mean 5.4% (the mark was 5%, the signed mean is +3.7% and the worst 13%), CCSD(T)'s by 5.4% and the ZBL formula's by 9.7%. In its changes between pairs, of a mean 0.61 Å, r²SCAN is off by 21% (the mark was a third), with the right sign in 219 of the 222 over 0.1 Å.", "doubts": ["Some of these results are doubtful; see the notes after them."], "free_atoms_in_r²SCAN": {"S": {"spin": 2, "highest_filled_level_eV": -6.39}, "I": {"spin": 1, "highest_filled_level_eV": -7.0}}, "energies_eV": [{"distance_Å": 0.25, "r²SCAN": 8869.8, "LDA": 8847.6, "PBE0": 8866.0, "ωB97M-V": 8870.9, "Hartree–Fock": 8885.9, "ZBL": 8943.0, "Kr–C": 8707.5, "Molière": 8714.3}, {"distance_Å": 0.3, "r²SCAN": 5920.0, "LDA": 5900.8, "PBE0": 5917.0, "ωB97M-V": 5921.6, "Hartree–Fock": 5935.4, "ZBL": 5805.2, "Kr–C": 5683.5, "Molière": 5890.3}, {"distance_Å": 0.35, "r²SCAN": 4027.2, "LDA": 4010.6, "PBE0": 4024.7, "ωB97M-V": 4028.4, "Hartree–Fock": 4041.9, "ZBL": 3932.9, "Kr–C": 3863.1, "Molière": 4166.7}, {"distance_Å": 0.4, "r²SCAN": 2825.9, "LDA": 2811.6, "PBE0": 2824.3, "ωB97M-V": 2827.4, "Hartree–Fock": 2840.6, "MP2": 2833.6, "CCSD(T)": 2834.7, "ZBL": 2754.9, "Kr–C": 2708.4, "Molière": 3043.3}, {"distance_Å": 0.45, "r²SCAN": 2054.0, "LDA": 2041.1, "PBE0": 2052.8, "ωB97M-V": 2055.5, "Hartree–Fock": 2067.6, "MP2": 2061.5, "CCSD(T)": 2062.6, "ZBL": 1982.4, "Kr–C": 1946.5, "Molière": 2274.6}, {"distance_Å": 0.5, "r²SCAN": 1539.9, "LDA": 1528.9, "PBE0": 1539.0, "ωB97M-V": 1541.5, "Hartree–Fock": 1552.8, "MP2": 1547.3, "CCSD(T)": 1548.2, "ZBL": 1458.2, "Kr–C": 1428.1, "Molière": 1729.4}, {"distance_Å": 0.6, "r²SCAN": 917.5, "LDA": 908.6, "PBE0": 916.6, "ωB97M-V": 918.4, "Hartree–Fock": 927.9, "MP2": 923.1, "CCSD(T)": 923.8, "ZBL": 830.9, "Kr–C": 807.9, "Molière": 1036.3}, {"distance_Å": 0.7, "r²SCAN": 552.6, "LDA": 546.1, "PBE0": 552.0, "ωB97M-V": 553.5, "Hartree–Fock": 559.7, "MP2": 555.8, "CCSD(T)": 556.4, "ZBL": 498.8, "Kr–C": 481.4, "Molière": 641.8}, {"distance_Å": 0.8, "r²SCAN": 345.7, "LDA": 340.9, "PBE0": 345.3, "ωB97M-V": 346.5, "Hartree–Fock": 351.1, "MP2": 347.4, "CCSD(T)": 348.1, "ZBL": 311.3, "Kr–C": 298.2, "Molière": 406.5}, {"distance_Å": 0.9, "r²SCAN": 227.1, "LDA": 223.4, "PBE0": 226.9, "ωB97M-V": 227.9, "Hartree–Fock": 231.7, "MP2": 228.0, "CCSD(T)": 228.6, "ZBL": 200.2, "Kr–C": 190.3, "Molière": 261.7}, {"distance_Å": 1.0, "r²SCAN": 153.7, "LDA": 150.4, "PBE0": 153.4, "ωB97M-V": 154.1, "Hartree–Fock": 157.8, "MP2": 154.0, "CCSD(T)": 154.6, "ZBL": 131.9, "Kr–C": 124.1, "Molière": 170.7}, {"distance_Å": 1.1, "r²SCAN": 105.1, "LDA": 102.1, "PBE0": 104.8, "ωB97M-V": 105.4, "Hartree–Fock": 108.9, "MP2": 105.2, "CCSD(T)": 105.9, "ZBL": 88.75, "Kr–C": 82.39, "Molière": 112.4}, {"distance_Å": 1.2, "r²SCAN": 71.31, "LDA": 68.71, "PBE0": 71.04, "ωB97M-V": 71.52, "Hartree–Fock": 74.8, "MP2": 71.35, "CCSD(T)": 71.98, "ZBL": 60.83, "Kr–C": 55.42, "Molière": 74.67}, {"distance_Å": 1.3, "r²SCAN": 47.33, "LDA": 45.05, "PBE0": 47.09, "ωB97M-V": 47.49, "Hartree–Fock": 50.48, "MP2": 47.32, "CCSD(T)": 47.91, "ZBL": 42.39, "Kr–C": 37.67, "Molière": 49.95}, {"distance_Å": 1.4, "r²SCAN": 30.44, "LDA": 28.47, "PBE0": 30.24, "ωB97M-V": 30.57, "Hartree–Fock": 33.27, "MP2": 30.41, "CCSD(T)": 30.94, "ZBL": 29.99, "Kr–C": 25.82, "Molière": 33.61}, {"distance_Å": 1.5, "r²SCAN": 18.76, "LDA": 17.07, "PBE0": 18.61, "ωB97M-V": 18.89, "Hartree–Fock": 21.34, "MP2": 18.75, "CCSD(T)": 19.23, "ZBL": 21.52, "Kr–C": 17.81, "Molière": 22.73}, {"distance_Å": 1.6, "r²SCAN": 10.85, "LDA": 9.372, "PBE0": 10.75, "ωB97M-V": 10.98, "Hartree–Fock": 13.23, "MP2": 10.87, "CCSD(T)": 11.3, "ZBL": 15.64, "Kr–C": 12.36, "Molière": 15.44}, {"distance_Å": 1.8, "r²SCAN": 2.158, "LDA": 0.957, "PBE0": 2.115, "ωB97M-V": 2.292, "Hartree–Fock": 4.294, "MP2": 2.236, "CCSD(T)": 2.584, "ZBL": 8.548, "Kr–C": 6.032, "Molière": 7.208}, {"distance_Å": 2.0, "r²SCAN": -1.346, "LDA": -2.394, "PBE0": -1.342, "ωB97M-V": -1.19, "Hartree–Fock": 0.651, "MP2": -1.184, "CCSD(T)": -0.931, "ZBL": 4.859, "Kr–C": 2.985, "Molière": 3.407}, {"distance_Å": 2.2, "r²SCAN": -2.462, "LDA": -3.422, "PBE0": -2.419, "ωB97M-V": -2.273, "Hartree–Fock": -0.579, "MP2": -2.21, "CCSD(T)": -2.067, "ZBL": 2.851, "Kr–C": 1.493, "Molière": 1.626}], "closest_approach": {"about": "The turning point of a head-on collision with that energy in the centre-of-mass frame, by interpolating each method's energies.", "values": [{"energy_eV": 1, "distance_Å": {"r²SCAN": 1.847, "LDA": 1.798, "PBE0": 1.846, "ωB97M-V": 1.854, "Hartree–Fock": 1.968, "MP2": 1.852, "CCSD(T)": 1.867, "ZBL": 2.621, "Kr–C": 2.317, "Molière": 2.333}, "formulas'_errors_in_%_of_r²SCAN's_distance": {"ZBL": 41.9, "Kr–C": 25.4, "Molière": 26.3}, "of_the_methods_but_Hartree–Fock": {"spread_in_%_of_r²SCAN's_distance": 3.7, "against_ZBL": "all stop the atoms closer together"}}, {"energy_eV": 3, "distance_Å": {"r²SCAN": 1.77, "LDA": 1.732, "PBE0": 1.768, "ωB97M-V": 1.775, "Hartree–Fock": 1.851, "MP2": 1.772, "CCSD(T)": 1.785, "ZBL": 2.18, "Kr–C": 1.999, "Molière": 2.034}, "formulas'_errors_in_%_of_r²SCAN's_distance": {"ZBL": 23.2, "Kr–C": 12.9, "Molière": 14.9}, "of_the_methods_but_Hartree–Fock": {"spread_in_%_of_r²SCAN's_distance": 3.0, "against_ZBL": "all stop the atoms closer together"}}, {"energy_eV": 10, "distance_Å": {"r²SCAN": 1.614, "LDA": 1.59, "PBE0": 1.612, "ωB97M-V": 1.616, "Hartree–Fock": 1.654, "MP2": 1.614, "CCSD(T)": 1.621, "ZBL": 1.747, "Kr–C": 1.659, "Molière": 1.714}, "formulas'_errors_in_%_of_r²SCAN's_distance": {"ZBL": 8.2, "Kr–C": 2.8, "Molière": 6.2}, "of_the_methods_but_Hartree–Fock": {"spread_in_%_of_r²SCAN's_distance": 1.9, "against_ZBL": "all stop the atoms closer together"}}, {"energy_eV": 30, "distance_Å": {"r²SCAN": 1.403, "LDA": 1.389, "PBE0": 1.402, "ωB97M-V": 1.404, "Hartree–Fock": 1.424, "MP2": 1.403, "CCSD(T)": 1.407, "ZBL": 1.4, "Kr–C": 1.36, "Molière": 1.429}, "formulas'_errors_in_%_of_r²SCAN's_distance": {"ZBL": -0.2, "Kr–C": -3.1, "Molière": 1.8}, "of_the_methods_but_Hartree–Fock": {"spread_in_%_of_r²SCAN's_distance": 1.3, "against_ZBL": "they disagree on the sign"}}, {"energy_eV": 100, "distance_Å": {"r²SCAN": 1.113, "LDA": 1.105, "PBE0": 1.112, "ωB97M-V": 1.114, "Hartree–Fock": 1.123, "MP2": 1.113, "CCSD(T)": 1.115, "ZBL": 1.069, "Kr–C": 1.052, "Molière": 1.128}, "formulas'_errors_in_%_of_r²SCAN's_distance": {"ZBL": -3.9, "Kr–C": -5.5, "Molière": 1.4}, "of_the_methods_but_Hartree–Fock": {"spread_in_%_of_r²SCAN's_distance": 0.9, "against_ZBL": "all stop the atoms farther apart"}}, {"energy_eV": 300, "distance_Å": {"r²SCAN": 0.833, "LDA": 0.829, "PBE0": 0.832, "ωB97M-V": 0.833, "Hartree–Fock": 0.837, "MP2": 0.834, "CCSD(T)": 0.834, "ZBL": 0.808, "Kr–C": 0.799, "Molière": 0.869}, "formulas'_errors_in_%_of_r²SCAN's_distance": {"ZBL": -3.0, "Kr–C": -4.1, "Molière": 4.3}, "of_the_methods_but_Hartree–Fock": {"spread_in_%_of_r²SCAN's_distance": 0.6, "against_ZBL": "all stop the atoms farther apart"}}, {"energy_eV": 1000, "distance_Å": {"r²SCAN": 0.583, "LDA": 0.581, "PBE0": 0.583, "ωB97M-V": 0.583, "Hartree–Fock": 0.585, "MP2": 0.584, "CCSD(T)": 0.584, "ZBL": 0.566, "Kr–C": 0.561, "Molière": 0.607}, "formulas'_errors_in_%_of_r²SCAN's_distance": {"ZBL": -2.9, "Kr–C": -3.7, "Molière": 4.2}, "of_the_methods_but_Hartree–Fock": {"spread_in_%_of_r²SCAN's_distance": 0.5, "against_ZBL": "all stop the atoms farther apart"}}, {"energy_eV": 3000, "distance_Å": {"r²SCAN": 0.3912, "LDA": 0.3905, "PBE0": 0.3911, "ωB97M-V": 0.3913, "Hartree–Fock": 0.3919, "ZBL": 0.3876, "Kr–C": 0.3852, "Molière": 0.4024}, "formulas'_errors_in_%_of_r²SCAN's_distance": {"ZBL": -0.9, "Kr–C": -1.5, "Molière": 2.9}, "of_the_methods_but_Hartree–Fock": {"spread_in_%_of_r²SCAN's_distance": 0.2, "against_ZBL": "all stop the atoms farther apart"}}]}, "momentum_transfer_cross_section": {"about": "The classical scattering integral of 1 − cos θ over the impact area, at that energy in the centre-of-mass frame, by our own quadrature. A calculated curve counts only where it's positive, so the pair's attraction is left out. The nuclear stopping is the energy that the moving atom loses to one at rest, integrated over the impact area, and so is that area times half its loss in a head-on collision. It's for the elements' mean masses, and leaves out electronic stopping.", "values": [{"energy_eV": 100, "area_Å²": {"r²SCAN": 4.6, "LDA": 4.54, "PBE0": 4.6, "ωB97M-V": 4.61, "Hartree–Fock": 4.69, "MP2": 4.6, "CCSD(T)": 4.62, "ZBL": 4.24, "Kr–C": 4.09, "Molière": 4.63}, "formulas'_errors_in_%_of_r²SCAN's_area": {"ZBL": -8.0, "Kr–C": -11.2, "Molière": 0.6}, "nuclear_stopping": {"S on I": {"energy_in_the_laboratory_eV": 125, "eV_Å²": {"r²SCAN": 186.0, "ZBL": 171.0}}, "I on S": {"energy_in_the_laboratory_eV": 496, "eV_Å²": {"r²SCAN": 735.0, "ZBL": 676.0}}}}, {"energy_eV": 300, "area_Å²": {"r²SCAN": 2.71, "LDA": 2.69, "PBE0": 2.71, "ωB97M-V": 2.72, "Hartree–Fock": 2.74, "MP2": 2.72, "CCSD(T)": 2.72, "ZBL": 2.49, "Kr–C": 2.43, "Molière": 2.85}, "formulas'_errors_in_%_of_r²SCAN's_area": {"ZBL": -8.1, "Kr–C": -10.3, "Molière": 5.2}, "nuclear_stopping": {"S on I": {"energy_in_the_laboratory_eV": 376, "eV_Å²": {"r²SCAN": 328.0, "ZBL": 301.0}}, "I on S": {"energy_in_the_laboratory_eV": 1488, "eV_Å²": {"r²SCAN": 1300.0, "ZBL": 1190.0}}}}, {"energy_eV": 1000, "area_Å²": {"r²SCAN": 1.36, "LDA": 1.35, "PBE0": 1.36, "ωB97M-V": 1.36, "Hartree–Fock": 1.37, "MP2": 1.37, "CCSD(T)": 1.37, "ZBL": 1.27, "Kr–C": 1.25, "Molière": 1.48}, "formulas'_errors_in_%_of_r²SCAN's_area": {"ZBL": -6.4, "Kr–C": -8.1, "Molière": 8.9}, "nuclear_stopping": {"S on I": {"energy_in_the_laboratory_eV": 1253, "eV_Å²": {"r²SCAN": 549.0, "ZBL": 514.0}}, "I on S": {"energy_in_the_laboratory_eV": 4958, "eV_Å²": {"r²SCAN": 2170.0, "ZBL": 2040.0}}}}, {"energy_eV": 3000, "area_Å²": {"r²SCAN": 0.65, "LDA": 0.647, "PBE0": 0.65, "ωB97M-V": 0.65, "Hartree–Fock": 0.653, "ZBL": 0.628, "Kr–C": 0.62, "Molière": 0.704}, "formulas'_errors_in_%_of_r²SCAN's_area": {"ZBL": -3.5, "Kr–C": -4.7, "Molière": 8.3}, "nuclear_stopping": {"S on I": {"energy_in_the_laboratory_eV": 3758, "eV_Å²": {"r²SCAN": 787.0, "ZBL": 759.0}}, "I on S": {"energy_in_the_laboratory_eV": 14875, "eV_Å²": {"r²SCAN": 3110.0, "ZBL": 3010.0}}}}]}, "electronic_states": {"about": "In r²SCAN. The screening is the energy as a share of the bare nuclei's repulsion. The spin is the excess of electrons with one spin over those with the other, or 2S. Where S² is well over S(S + 1), the determinant mixes several spin states, and its spin needn't be the true ground state's. Other methods' spins are given where their lowest configuration's differs. A dipole is positive if the second atom's end is. The next configuration's energy is over the lowest's, and is given only where one that was run lies within 1 eV. It has to differ in its numbers of σ, π, δ or φ electrons, or of doubly filled orbitals.", "values": [{"distance_Å": 0.25, "screening": 0.182, "electrons": "28 σ, 28 π, 12 δ, 1 φ", "spin": 1, "S²": 0.75, "highest_filled_level_eV": -2.95, "dipole_D": 4.46, "next_configuration_eV": 0.86, "starts_tried": 19}, {"distance_Å": 0.3, "screening": 0.145, "electrons": "27 σ, 30 π, 12 δ", "spin": 3, "S²": 3.75, "highest_filled_level_eV": -3.68, "dipole_D": 0.79, "starts_tried": 18}, {"distance_Å": 0.35, "screening": 0.115, "electrons": "29 σ, 28 π, 12 δ", "spin": 1, "S²": 0.75, "highest_filled_level_eV": -2.27, "dipole_D": 4.16, "next_configuration_eV": 0.35, "starts_tried": 15}, {"distance_Å": 0.4, "screening": 0.0926, "electrons": "28 σ, 29 π, 12 δ", "spin": 1, "S²": 0.76, "highest_filled_level_eV": -1.94, "dipole_D": -2.93, "next_configuration_eV": 0.4, "starts_tried": 15}, {"distance_Å": 0.45, "screening": 0.0757, "electrons": "28 σ, 29 π, 12 δ", "spin": 1, "S²": 0.77, "highest_filled_level_eV": -2.14, "dipole_D": -2.68, "spin_in_other_methods": {"Hartree–Fock": 3}, "next_configuration_eV": 0.75, "starts_tried": 26}, {"distance_Å": 0.5, "screening": 0.0631, "electrons": "28 σ, 30 π, 11 δ", "spin": 3, "S²": 3.76, "highest_filled_level_eV": -3.13, "dipole_D": -3.04, "next_configuration_eV": 0.94, "starts_tried": 19}, {"distance_Å": 0.6, "screening": 0.0451, "electrons": "30 σ, 29 π, 10 δ", "spin": 3, "S²": 3.76, "highest_filled_level_eV": -3.16, "dipole_D": 0.23, "starts_tried": 22}, {"distance_Å": 0.7, "screening": 0.0317, "electrons": "30 σ, 30 π, 9 δ", "spin": 3, "S²": 3.76, "highest_filled_level_eV": -3.82, "dipole_D": 0.66, "next_configuration_eV": 0.3, "starts_tried": 18}, {"distance_Å": 0.8, "screening": 0.0226, "electrons": "30 σ, 30 π, 9 δ", "spin": 3, "S²": 3.76, "highest_filled_level_eV": -3.92, "dipole_D": 1.73, "next_configuration_eV": 0.82, "starts_tried": 16}, {"distance_Å": 0.9, "screening": 0.0167, "electrons": "30 σ, 30 π, 9 δ", "spin": 3, "S²": 3.76, "highest_filled_level_eV": -3.09, "dipole_D": 1.86, "spin_in_other_methods": {"MP2": 1, "CCSD(T)": 1}, "next_configuration_eV": 0.45, "starts_tried": 18}, {"distance_Å": 1.0, "screening": 0.0126, "electrons": "30 σ, 31 π, 8 δ", "spin": 1, "S²": 0.76, "highest_filled_level_eV": -3.4, "dipole_D": 0.4, "next_configuration_eV": 0.86, "starts_tried": 14}, {"distance_Å": 1.1, "screening": 0.00947, "electrons": "30 σ, 31 π, 8 δ", "spin": 1, "S²": 0.76, "highest_filled_level_eV": -3.49, "dipole_D": -0.04, "starts_tried": 14}, {"distance_Å": 1.2, "screening": 0.00701, "electrons": "30 σ, 31 π, 8 δ", "spin": 1, "S²": 0.76, "highest_filled_level_eV": -3.58, "dipole_D": -0.23, "starts_tried": 11}, {"distance_Å": 1.3, "screening": 0.00504, "electrons": "30 σ, 31 π, 8 δ", "spin": 1, "S²": 0.76, "highest_filled_level_eV": -3.71, "dipole_D": -0.15, "starts_tried": 7}, {"distance_Å": 1.4, "screening": 0.00349, "electrons": "30 σ, 31 π, 8 δ", "spin": 1, "S²": 0.76, "highest_filled_level_eV": -3.88, "dipole_D": 0.08, "starts_tried": 6}, {"distance_Å": 1.5, "screening": 0.0023, "electrons": "30 σ, 31 π, 8 δ", "spin": 1, "S²": 0.76, "highest_filled_level_eV": -4.08, "dipole_D": 0.38, "starts_tried": 5}, {"distance_Å": 1.6, "screening": 0.00142, "electrons": "30 σ, 31 π, 8 δ", "spin": 1, "S²": 0.76, "highest_filled_level_eV": -4.3, "dipole_D": 0.67, "starts_tried": 5}, {"distance_Å": 1.8, "screening": 0.000318, "electrons": "30 σ, 31 π, 8 δ", "spin": 1, "S²": 0.76, "highest_filled_level_eV": -4.75, "dipole_D": 1.12, "starts_tried": 5}, {"distance_Å": 2.0, "screening": -0.00022, "electrons": "30 σ, 31 π, 8 δ", "spin": 1, "S²": 0.76, "highest_filled_level_eV": -5.18, "dipole_D": 1.31, "starts_tried": 5}, {"distance_Å": 2.2, "screening": -0.000444, "electrons": "30 σ, 31 π, 8 δ", "spin": 1, "S²": 0.76, "highest_filled_level_eV": -5.57, "dipole_D": 1.24, "starts_tried": 8}]}, "convergence_with_the_basis": [{"distance_Å": 0.4, "r²SCAN_eV": {"double_zeta": 2854.5, "triple_zeta": 2825.9, "quadruple_zeta": 2820.1}, "triple_over_quadruple_in_%": 0.2}, {"distance_Å": 0.8, "r²SCAN_eV": {"double_zeta": 350.2, "triple_zeta": 345.7, "quadruple_zeta": 345.1}, "triple_over_quadruple_in_%": 0.2}, {"distance_Å": 1.4, "r²SCAN_eV": {"double_zeta": 30.86, "triple_zeta": 30.44, "quadruple_zeta": 30.35}, "triple_over_quadruple_in_%": 0.3}, {"distance_Å": 1.8, "r²SCAN_eV": {"double_zeta": 2.244, "triple_zeta": 2.158, "quadruple_zeta": 2.119}, "triple_over_quadruple_in_%": 1.8}], "against_VASP": {"about": "How close VASP's PAW files can come. These are other runs than those above: r²SCAN without spin and with Fermi smearing of 0.3 eV, for the pair and its atoms, so that both codes treat spin and occupations alike. The values are free energies. VASP had its PBE-made files, a cubic box of 11 Å and the stated cutoff. Its error is against PySCF with all electrons, and includes those of its frozen cores, its overlapping spheres, its cutoff and its box, and that of PySCF's basis. The box's reached 3.5% in tests with Cs, at 3 eV. VASP's error is given as a percentage only where the all-electron repulsion is over 3 eV. A null is a run that didn't converge or finish, as VASP's may not where its spheres overlap far.", "values": [{"distance_Å": 0.9, "all_electrons_eV": 227.1, "VASP_eV": {"S and I at 400 eV": 221.4, "S_h and I_sv_GW at 900 eV": 198.4}, "error_in_%": {"S and I at 400 eV": -2.5, "S_h and I_sv_GW at 900 eV": -12.6}}, {"distance_Å": 1.0, "all_electrons_eV": 153.4, "VASP_eV": {"S and I at 400 eV": 163.8, "S_h and I_sv_GW at 900 eV": 144.2}, "error_in_%": {"S and I at 400 eV": 6.8, "S_h and I_sv_GW at 900 eV": -6.0}}, {"distance_Å": 1.1, "all_electrons_eV": 104.8, "VASP_eV": {"S and I at 400 eV": 117.0, "S_h and I_sv_GW at 900 eV": 103.0}, "error_in_%": {"S and I at 400 eV": 11.7, "S_h and I_sv_GW at 900 eV": -1.7}}, {"distance_Å": 1.2, "all_electrons_eV": 70.97, "VASP_eV": {"S and I at 400 eV": 79.51, "S_h and I_sv_GW at 900 eV": 70.89}, "error_in_%": {"S and I at 400 eV": 12.0, "S_h and I_sv_GW at 900 eV": -0.1}}, {"distance_Å": 1.3, "all_electrons_eV": 46.98, "VASP_eV": {"S and I at 400 eV": 51.38, "S_h and I_sv_GW at 900 eV": 46.9}, "error_in_%": {"S and I at 400 eV": 9.4, "S_h and I_sv_GW at 900 eV": -0.2}}, {"distance_Å": 1.4, "all_electrons_eV": 30.08, "VASP_eV": {"S and I at 400 eV": 31.84, "S_h and I_sv_GW at 900 eV": 29.89}, "error_in_%": {"S and I at 400 eV": 5.9, "S_h and I_sv_GW at 900 eV": -0.6}}, {"distance_Å": 1.5, "all_electrons_eV": 18.4, "VASP_eV": {"S and I at 400 eV": 18.9, "S_h and I_sv_GW at 900 eV": 18.2}, "error_in_%": {"S and I at 400 eV": 2.7, "S_h and I_sv_GW at 900 eV": -1.1}}, {"distance_Å": 1.6, "all_electrons_eV": 10.48, "VASP_eV": {"S and I at 400 eV": 10.5, "S_h and I_sv_GW at 900 eV": 10.32}, "error_in_%": {"S and I at 400 eV": 0.2, "S_h and I_sv_GW at 900 eV": -1.5}}, {"distance_Å": 1.8, "all_electrons_eV": 1.781, "VASP_eV": {"S and I at 400 eV": 1.648, "S_h and I_sv_GW at 900 eV": 1.688}}, {"distance_Å": 2.0, "all_electrons_eV": -1.716, "VASP_eV": {"S and I at 400 eV": -1.817, "S_h and I_sv_GW at 900 eV": -1.762}}, {"distance_Å": 2.2, "all_electrons_eV": -2.813, "VASP_eV": {"S and I at 400 eV": -2.874, "S_h and I_sv_GW at 900 eV": -2.834}}]}, "notes_on_the_results": {"doubts": ["At 0.45 Å a coupled-cluster amplitude is over 0.25, so one determinant describes the pair poorly, and MP2 and CCSD(T) are less sure there."]}, "run_times": ["a free atom's levels in PySCF, in r²SCAN and then Hartree–Fock, to choose its frozen core, 2 runs (1 atoms): 3 to 10 s each on 16 vCPUs (AMD EPYC).", "all-electron runs of a free atom in PySCF: a search of its configurations in r²SCAN, and then LDA, PBE0, ωB97M-V, Hartree–Fock, MP2 and CCSD(T), 2 runs (1 atoms): 8 to 57 s each on 16 vCPUs (AMD EPYC, Intel Xeon).", "all-electron runs of the pair at each distance in PySCF: a search of its configurations in r²SCAN, and then LDA, PBE0, ωB97M-V, Hartree–Fock, MP2 and CCSD(T) (2 atoms): 2,284 s on 32 vCPUs (AMD EPYC).", "a search of the pair's configurations, in all-electron Hartree–Fock in PySCF (2 atoms): 256 s on 16 vCPUs (Intel Xeon).", "all-electron r²SCAN single points without spin in PySCF, of the pair and its atoms (2 atoms): 61 s on 16 vCPUs (AMD EPYC)."]}